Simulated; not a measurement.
{"formula": "Y8Si11", "space_group": "Imm2", "property": "plasma frequency and Fermi velocity", "method": {"name": "r²SCAN", "program": "The DFT code and BoltzTraP2 26.3.1", "known_error": "In our tests on 28 metals, its plasma frequencies missed the measured ones by 13% in the median and were mostly too high, most of all in the magnets Fe and FeSn, at 1.7 and 2.6 times the measured."}, "notes": ["BoltzTraP2 interpolated the bands from 1855 irreducible k-points. The sums over the Fermi surface are at 300 K, without spin–orbit coupling. The plasma frequency is Drude's, unscreened. All electrons are taken to have one mean free path λ, which isn't calculated. Correlations that make electrons heavier are left out."], "values": {"plasma_frequency_eV": 2.61, "rms_fermi_velocity_1e5_m_per_s": 3.81, "resistivity_times_mean_free_path_1e-16_ohm_m2": 29.5, "lowest_plasma_frequency_eV": 1.86, "highest_plasma_frequency_eV": 3.36, "resistivity_times_mean_free_path_along_best_axis_1e-16_ohm_m2": 18.2, "resistivity_times_mean_free_path_along_worst_axis_1e-16_ohm_m2": 51.1}, "structure": {"cell": {"a": 4.233, "b": 7.671, "c": 24.01}, "sites": [["Y", "2a", 0, 0, 0], ["Y", "2a", 0, 0, 0.2731], ["Y", "2b", 0, 0.5, 0.0046], ["Y", "2b", 0, 0.5, 0.2754], ["Y", "4d", 0, 0.2503, 0.8717], ["Y", "4d", 0, 0.2565, 0.1437], ["Si", "2a", 0, 0, 0.3973], ["Si", "2a", 0, 0, 0.5912], ["Si", "2a", 0, 0, 0.6893], ["Si", "2b", 0, 0.5, 0.3993], ["Si", "2b", 0, 0.5, 0.6805], ["Si", "4d", 0, 0.247, 0.4595], ["Si", "4d", 0, 0.256, 0.747], ["Si", "4d", 0, 0.2968, 0.5587]], "relaxed_in": "r²SCAN", "starting_structure": "a calculated one from the Open Quantum Materials Database"}, "ground_state": {"method": "r²SCAN", "program": "dft", "energy_above_hull_meV_per_atom": 4, "magnetic_order": "none"}, "notes_on_the_results": {"notes": ["The plasma frequency is 3.36 eV along b, 2.37 along a and 1.86 along c, with a root mean square of 2.61.", "The resistivity times λ is 18.2 × 10⁻¹⁶ Ω m² along b, 36.8 along a and 51.1 along c, with a harmonic mean of 29.5."]}, "run_times": {"this_property": ["r²SCAN single point with band energies, 10 runs (19 atoms, 135 k-points): from 19 s (bands at 48 k-points) to 1.9 min (bands at 927 k-points) on 16 vCPUs, summing to 11 min.", "BoltzTraP2, band interpolation and Boltzmann transport, 5 runs (19 atoms, 6 bands): from 3 s (48 irreducible k-points) to 22 s (1,855 irreducible k-points) on 4 vCPUs (Intel Xeon), summing to 38 s.", "Together these used 3.0 vCPU-hours."]}}